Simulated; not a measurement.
{"material": "amorphous Hf₇₇La₁₈Si₅ oxide", "nominal_atomic_percent": {"Hf": 26.46, "La": 6.19, "O": 65.64, "Si": 1.72}, "how_its_cells_were_made": "The learned potential PET-MAD-S 1.6 cooled 6 melts of about 99 atoms (starting temperature 4300 to 4500 K) at 95 to 99 K/ps, with its pressure corrected to DFT's, to 45% of their starting temperature, and then to 300 K in a few ps. VASP, in r²SCAN+rVV10 without spin, then relaxed each glass's atoms and volume at 0 K. Springs kept the hot anions from pairing. So fast a quench leaves more disorder than a real glass has, and the composition may really crystallise or unmix.", "cell": "Number 6 of 6. One cell's values scatter about the glass's.", "atoms_in_the_cell": {"Hf": 26, "La": 6, "O": 65, "Si": 2}, "structure": {"method": "A learned potential's quench, last relaxed in r²SCAN+rVV10 by our DFT code.", "cubic_cell_side_angstrom": 10.844, "positions_angstrom": {"Hf": [[10.14, 10.25, 10.41], [9.88, 6.95, 8.91], [10.15, 8.63, 3.69], [9.89, 2.44, 0.89], [5.81, 0.74, 10.2], [6.26, 0.24, 6.95], [7.07, 4.65, 0.1], [3.63, 2.44, 8.3], [4.55, 5.71, 7.52], [6.66, 3.54, 4.68], [3.96, 1.33, 4.84], [2.02, 6.65, 5.49], [2.63, 10.83, 10.4], [8.19, 8.67, 6.02], [10.17, 5.78, 1.07], [0.4, 1.97, 8.83], [4.27, 2.42, 1.74], [4.67, 9.57, 1.87], [7.16, 7.28, 2.65], [9.89, 5.32, 4.84], [1.25, 3.79, 2.88], [4.46, 8.77, 5.2], [1.98, 7.92, 9.54], [1.49, 3.76, 6.3], [7.68, 5.57, 7.19], [1.31, 0.37, 2.97]], "La": [[9.4, 1.68, 5.51], [6.81, 8.15, 9.89], [2.52, 4.82, 10.41], [7.64, 0.14, 2.86], [4.38, 5.58, 3.22], [1.34, 10.13, 6.93]], "O": [[1.07, 9.05, 2.63], [0.21, 3.41, 4.75], [9.45, 5.32, 7.96], [3.83, 1.83, 10.52], [7.34, 4.16, 8.89], [4.63, 10.42, 3.74], [7.96, 1.81, 7.62], [8.64, 4.02, 1.14], [1.28, 6.45, 1.78], [0.66, 7.95, 8.08], [2.85, 9.5, 8.86], [4.94, 3.02, 3.62], [2.99, 4.12, 1.75], [7.88, 10.73, 5.77], [9.17, 8.62, 10.1], [0.4, 5.47, 6.26], [2.22, 0.99, 8.63], [0.66, 1.22, 10.77], [7.91, 2.26, 3.72], [5.48, 3.82, 0.98], [1.69, 3.51, 8.57], [10.33, 4.89, 2.94], [3.46, 6.66, 9.23], [9.04, 0.55, 0.86], [5.3, 1.44, 8.37], [6.46, 6.41, 0.93], [9.24, 7.27, 2.23], [4.32, 4.17, 8.87], [10.13, 10.68, 3.45], [2.66, 5.34, 6.96], [10.39, 0.08, 8.59], [3.26, 8.12, 1.25], [3.21, 2.57, 6.31], [0.47, 3.99, 0.76], [5.93, 4.63, 6.37], [2.6, 8.51, 6.03], [8.44, 4.05, 5.7], [1.09, 9.42, 10.76], [2.66, 2.05, 3.21], [7.24, 2.17, 10.32], [8.38, 6.65, 5.45], [9.54, 2.78, 9.58], [2.34, 4.81, 4.4], [5.88, 1.78, 5.59], [0.56, 6.41, 10.23], [8.3, 7.69, 7.8], [5.65, 0.84, 1.52], [0.17, 2.05, 2.5], [4.59, 9.99, 10.67], [10.12, 9.16, 5.69], [8.05, 8.78, 3.9], [5.34, 7.96, 3.35], [6.19, 6.45, 8.4], [0.27, 7.04, 4.4], [6.7, 5.38, 3.54], [0.41, 2.01, 6.85], [2.84, 7.45, 3.68], [1.98, 0.25, 4.79], [2.89, 0.04, 1.63], [8.72, 6.09, 10.46], [4.28, 10.7, 6.28], [6.77, 10.33, 8.94], [4.34, 6.73, 5.66], [6.13, 8.96, 6.33], [6.66, 9.08, 1.46]], "Si": [[2.04, 7.76, 2.3], [8.0, 2.67, 8.96]]}}, "density": {"method": "The volume that VASP's r²SCAN+rVV10 gave after the learned potential's quench.", "known_error": "It was 4% from the measured density (root mean square) in 45 oxide glasses and dense films.", "g_per_cm3": 8.56}, "thermal_conductivity": {"method": "Calculated by the harmonic theory of Allen and Feldman, in r²SCAN+rVV10 without spin, by our plane-wave PAW DFT code. That relaxed the cell's atoms again at its volume, to 0.003 eV/Å, and found its force constants by perturbation theory, at 500 eV and Γ. They were interpolated to 4×4×4 wavevectors, with the long-ranged forces of the Born charges. A mode's diffusivity sums its couplings to the others by the heat flux, and we gave that sum's delta function a Gaussian's standard deviation of 1.1 meV, which is four spacings of the lower half of the modes. The modes have Bose–Einstein statistics, and the structure is frozen at every temperature. Anharmonicity, the long free paths of sound waves, any electrons' heat and a film's interfaces are left out.", "known_error": "It usually reads low, and it failed its check on films. For about 55 bulk oxide glasses at room temperature, it gave a median 0.8 of the measured value, and 0.65 to 1.1 for eight in ten. About a quarter of those were measured as diffusivities, which we multiplied by our own heat capacities. For 19 oxide and nitride films the median was 0.8 too, but that range was 0.5 to 1.6, and it predicted the changes between one laboratory's films no better than assuming none. In–Zn and In–Ga–Zn oxides read 0.45 to 0.75, and no oxide of Hf or Zr could be checked. Other temperatures are nearly unchecked, and the cold values can be much lower still, as Si₃N₄'s was at 100 K.", "at_300_k_w_per_m_k": 0.783, "along_x_y_and_z_at_300_k_w_per_m_k": [0.77, 0.828, 0.751], "by_temperature_w_per_m_k": {"100 K": 0.395, "150 K": 0.542, "200 K": 0.651, "250 K": 0.729, "300 K": 0.783, "400 K": 0.85, "500 K": 0.886, "600 K": 0.908}}, "dielectric_response": {"method": "Perturbation theory in r²SCAN+rVV10 by our DFT code, on a shifted 2×2×2 mesh, with the ions' part from the harmonic modes at Γ. One soft mode can dominate that part in a cell.", "known_error": "These weren't themselves checked against measurements. In 356 oxide cells both constants were a median 2% above those of a method in VASP, whose static constant erred by about 25% against measured oxides. That one was 1.6 to 1.8 times too high for five of nine films with much La or Zr, and only 0.4 to 0.6 of the four highest measured constants, those of Nb₂O₅, SrTa₂O₆, LaLuO₃ and a bismuth borate.", "electronic_dielectric_constant": 4.25, "static_dielectric_constant": 19.6, "mean_born_charges_e": {"Hf": 4.9, "La": 4.32, "O": -2.46, "Si": 3.42}}, "run_times": ["r²SCAN+rVV10 relaxation, perturbation theory with a field and Allen–Feldman sums in our DFT code (99 atoms): 894 s on 16 vCPUs (AMD EPYC)."]}